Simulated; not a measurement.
{"formula": "Tl2NpO4", "space_group": "I4/mmm", "property": "relaxed structure and formation energy", "method": {"name": "r²SCAN+U (U = 1 eV on Np)", "program": "dft", "known_error": "On 18 oxides and halides of Np and Pu in our tests, each left out of the fit of its elements' energies, it missed measured formation enthalpies by 0.04 eV per atom on average, but, partly against estimated enthalpies, it put some halides 0.05 to 0.27 too low."}, "notes": ["A learned potential took the relaxation's first steps, and DFT finished it. No distortion of lower symmetry was looked for, except any that an order of spins or orbitals brings, so the crystal may be unstable against one.", "The values with spin–orbit coupling rest on a further run, with no atom moved and the spins started along c. All the others leave it out.", "The hull is built from a list of measured and predicted phases of these elements, in the same method. Most of those were relaxed by a learned potential and then loosely by DFT, which in a few left the potential's cell as it was.", "The energies of the metals with a U, and of O₂, F₂ and Cl₂, each have a shift that is fitted to measured formation enthalpies.", "A label such as O1 counts that element's sites, in the structure's order.", "The formation energy is relative to hcp Tl, Np's fitted energy and O₂'s fitted energy.", "Our list of phases has no other structure of this formula, so none was compared.", "The moments on neptunium are the spins alone, without the orbital moment, which opposes the spin and is usually as large or larger. The real moments on neptunium, and their order, may be quite different, or they may vanish.", "Neptunium has no stable isotope, so this crystal is radioactive.", "Its gap is called direct or indirect in the zone of the magnetic cell, which is twice as large as the crystal's primitive cell and folds its bands.", "The formation energy isn't corrected for spin–orbit coupling.", "In our tests on NpO₂ and PuO₂, the gap in r²SCAN+U was 0.9 to 1.4 eV too narrow (against the measured gaps in McCleskey et al., J. Appl. Phys. 113, 013515, 2013).", "With spin–orbit coupling a gap in r²SCAN+U is usually too narrow, so it needn't be nearer the real one than the gap without.", "r²SCAN+U can choose the wrong magnetic order, or give one to a crystal that really has none."], "caution": "Some of these results are doubtful; see the notes after them.", "values": {"formation_energy_eV_per_atom": -2.077, "energy_above_hull_meV_per_atom": 0, "band_gap_eV": 1.75, "gap_is_direct": true, "least_direct_gap_eV": 1.75, "density_g_per_cm3": 9.01, "volume_Å3_per_atom": 18.68, "magnetic_order": "antiferromagnetic", "kind_of_order_is_decided_in_this_method": true, "net_moment_μB_per_formula_unit": 0.0, "band_gap_with_spin_orbit_eV": 1.18, "dimensions_of_bonding": 3, "is_polar": false, "nearest_neighbours_Å": {"Np–O": 1.88, "Tl–O": 2.98}, "neighbours": {"Tl": "9 O (1 at 2.98, 4 at 3.01 and 4 at 3.08 Å)", "Np": "6 O (2 at 1.88 and 4 at 2.17 Å, the nearest two 180° apart) [NpO₆ octahedron, uneven bonds]", "O1": "2 Np at 2.17 Å (180° apart) and 4 Tl at 3.01 Å", "O2": "1 Np at 1.88 Å and 5 Tl (1 at 2.98 and 4 at 3.08 Å)"}, "shortest_distances_of_other_pairs_Å": {"Tl–Np": 3.71}, "lowest_mixture_of_other_formulas": [{"formula": "Tl2Np2O7", "space_group": "Imma", "share_of_atoms": 0.524, "formation_energy_eV_per_atom": -2.406, "structure_is_by_analogy": true}, {"formula": "Tl4NpO5", "space_group": "I4/m", "share_of_atoms": 0.476, "formation_energy_eV_per_atom": -1.7, "structure_is_from": "Alexandria"}], "energy_above_that_mixture_meV_per_atom": -8}, "structure": {"cell": {"a": 4.341, "c": 13.882}, "sites": [["Tl", "4e", 0, 0, 0.3501], ["Np", "2a", 0, 0, 0], ["O", "4c", 0, 0.5, 0], ["O", "4e", 0, 0, 0.1357]], "relaxed_in": "r²SCAN+U (U = 1 eV on Np)", "before_relaxation": {"source": "a calculated one from the Alexandria database", "space_group": "I4/mmm", "cell": {"a": 4.352, "c": 14.257}, "sites": [["Tl", "4e", 0, 0, 0.3493], ["Np", "2a", 0, 0, 0], ["O", "4c", 0, 0.5, 0], ["O", "4e", 0, 0, 0.1345]]}}, "notes_on_the_results": {"notes": ["Through its 9 O, Tl shares faces with 5 Tl and 4 Np, edges with 4 Tl, and corners with 8 Tl and 1 Np. Through its 6 O, Np shares faces with 8 Tl, and corners with 2 Tl and 4 Np (Np–O–Np 180°).", "The relaxed crystal is itself among the listed phases, one built by analogy with a form of Tl₂UO₄.", "Occupations of the f shells' natural orbitals, out of 1 for each spin, with U = 1 eV on Np: Np, majority 0.99, 0.54, 0.28 × 2, 0.15 × 2, 0.10 and minority 0.46, 0.21 × 2, 0.13 × 2, 0.10, 0.01. These 5f orbitals are found without spin–orbit coupling, which would mix them, so the real states are combinations of them.", "The electrons with a U may settle in several states, and this is the lowest that a search found in this cell."]}, "run_times": {"relaxation_and_ground_state": ["The learned potential PET-OMat, first guess at the structure, which DFT may not use (7 atoms): 13 s on 4 vCPUs (AMD EPYC).", "r²SCAN+U single point, 12 runs: from 7 s (7 atoms, 75 k-points, light settings) to 35 s (14 atoms, 32 k-points, spin-polarised, light settings) on 4 vCPUs (Intel Xeon), summing to 4.1 min.", "r²SCAN+U search for the lowest filling of the orbitals, 2 runs (spin-polarised, light settings): 30 s (14 atoms, 3×3×3 k-mesh) and 43 s (7 atoms, 25 k-points) on 4 vCPUs (Intel Xeon).", "r²SCAN+U relaxation (7 atoms, 64 k-points, spin-polarised, 10 steps): 2.0 min on 4 vCPUs (Intel Xeon).", "r²SCAN+U relaxation, 2 runs (spin-polarised): 28 s (7 atoms, 288 k-points, 2 steps) and 2.4 min (14 atoms, 144 k-points, 5 steps) on 16 vCPUs (Intel Xeon).", "r²SCAN+U single point with band energies, 2 runs (14 atoms, 144 k-points, spin-polarised): 34 s (bands at 8 k-points) and 64 s (bands at 63 k-points) on 16 vCPUs (Intel Xeon).", "r²SCAN+U single point with band energies (14 atoms, 36 k-points, bands at 10 k-points, spin-polarised): 58 s on 4 vCPUs (Intel Xeon).", "r²SCAN+U+SOC single point with band energies, 2 runs (14 atoms, 36 k-points): 1.8 min (bands at 10 k-points) and 7.4 min (with a search for the band edges over many further k-points) on 16 vCPUs (Intel Xeon).", "Together these used 4.2 vCPU-hours."]}}